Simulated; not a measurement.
{"step": "CH3CH(CH3)OH* → CH3CH(CH2)OH* + H*", "covered_by": "(EtCp)*, 3 in the cell, or 1.9 a nm²", "abbreviations": {"EtCp": "ethylcyclopentadienyl, C7H9"}, "face": "Ir(111)", "about": "Part of a network of reactions for the thermal atomic layer deposition of Ir on itself. The slab was cut from the crystal at rev-vdW-DF2's lattice (a = 3.859 Å), and is 11.1 Å thick, with its lowest 67% of atoms held. In rev-vdW-DF2's tests of this slab with Cl, CO and an adatom, a finer k-mesh than the energies' moved an energy of adsorption by up to 0.02 eV (1.0%), a wider cell (where the site was the same) by 0.05 eV (2.3%), and more held layers by 0.06 eV (2.9%), where the percentages are of those energies' mean size.", "method": "Plane-wave PAW DFT in our DFT code. rev-vdW-DF2 made the structures and vibrations, from starts that learned potentials proposed, and r²SCAN+rVV10, optB88-vdW and RPBE are single points on those structures. optB88-vdW is close kin to rev-vdW-DF2, so their agreement shows little. RPBE has no dispersion, so it binds large fragments too weakly, to the slab and to each other. A star marks what is adsorbed. Energies are electronic, with no zero-point energy unless they say so. PET-MAD ran with D3 dispersion. The slab is Ir150, with its lowest 100 atoms held, in a cell of 1.61 nm² by 30 Å, with a dipole correction. Its k-mesh is 2×2 shifted for structures and 3×3 shifted for energies, which are extrapolated from a Gaussian smearing of 0.2 eV. Each energy had a search for lower electronic states. rev-vdW-DF2's also tested for a magnet, and the other methods have spin only where it found one. In a bond or a structure the slab's atoms are marked (s) and the layer's (l), and z is from the slab's highest atom under the layer alone. Atoms count as bonded within 1.22 times the sum of their covalent radii plus 0.1 Å, and hollows of different stacking aren't told apart. Wavenumbers are with the slab held still, so by the reduced mass the stretch of a bond to one of its atoms is too low, by up to about half where that atom is much the lighter. The layer is held still too, so the stretch of a heavy atom's bond to one of its light atoms can be several times too low. The layer's copies are spectators, and whatever the equation names is added to them. Every structure has that same count, which stay whole on the slab but are arranged anew, and its energy is taken against the layer alone, as its own search arranged it, which needn't be the lowest way. What is added can squeeze the spectators into the rest of a small cell, which can cost more than on a wide face at this coverage. Only a metal atom that is added, bare or in a complex, may bond to spectators, and not if one of its ligands is their like. Any other bond to one counts as another species, and so as another step. Whether such a layer would form, or last at a process's temperature, isn't tested here. Each reactant and product is at its lowest found, in a cell of its own with the whole layer.", "the_layer_alone_in_rev-vdW-DF2": {"copies_by_their_bonds": {"C to 1 Ir (×5)": 3}}, "search": "The learned potential PET-MAD began 18 scans and 40 guesses with the bonds half made, tried tops in 112 further arrangements of the spectators, and refined the lowest. DFT tried 3 of its lowest paths, and a lower one may exist. Moves between sites, of the spectators too, are taken to be faster than the step.", "known_errors": ["Against 15 barriers of small molecules on Ru, Rh, Ir and NiAl, derived from measurements (three are those of functionals that match molecular beams, one of them RPBE), the mean absolute error was 0.41 eV (46% of the mean size) in rev-vdW-DF2, 0.50 (55%) in r²SCAN+rVV10, 0.35 (39%) in optB88-vdW and 0.16 (18%) in RPBE. On average rev-vdW-DF2 put the 7 from the gas 0.56 eV (77%) too low, the 5 splittings on the surface 0.29 eV (31%) too low and the 3 recombinations 0.28 eV (22%) too high. In rev-vdW-DF2, 29 differences between them of over 0.2 eV (0.87 on average) were 58% off, and 86% had the right sign. So rev-vdW-DF2 missed our pass mark (0.2 eV and 25%, with differences under 50% off and 85% right in sign). RPBE met it. Trends between faces are barely tested. No measured case had a halogen, a precursor or a large ligand, or was on Mo or a silicide.", "That check is of clean faces. Among spectators only two values were checked, water's binding among O on Ru and CO's barrier to burning among O on Rh (with 0.44 of a layer, against the measured 0.5), and the mean absolute error was 0.18 eV (20% of the mean size) in rev-vdW-DF2, 0.33 (37%) in r²SCAN+rVV10, 0.18 (21%) in optB88-vdW and 0.27 (30%) in RPBE. These are too few for a pass.", "A lower arrangement may exist. A fragment that is no step's reactant has seldom had such a start.", "Of 161 random states and tops on covered faces, a search twice as long from another seed found one lower by over 0.1 eV for 29 (18%), by 1.12 eV at most, and only a higher one for 25. It found one for 1 of the 2 that had none.", "In 14 random cases with no spin in the narrower cells, VASP's r²SCAN+rVV10 gave the saddles' heights over their two ends within 0.008 eV of this program's on average (1.0% of their mean size), and 0.04 eV at worst."], "outcome": "The top is a saddle that was converged on DFT's forces, with a negative curvature along its mode. DFT relaxations from its two sides gave the structures before and after it. Those could stop at 0.05 eV/Å, so either may be a shelf and no true minimum.", "top_above_the_reactants_eV": {"covered": {"rev-vdW-DF2": 0.86, "r²SCAN+rVV10": 0.77, "optB88-vdW": 0.95}, "clean": {"rev-vdW-DF2": 0.66, "r²SCAN+rVV10": 0.59, "optB88-vdW": 0.78, "RPBE": 0.91}}, "top_above_the_free_molecule_eV": {"covered": {"rev-vdW-DF2": 0.15, "r²SCAN+rVV10": -0.08, "optB88-vdW": 0.12, "RPBE": 1.47, "range": "1.55 eV, 341% of their mean size (0.23 eV without RPBE)", "signs": "differ"}, "clean": {"rev-vdW-DF2": -0.2, "r²SCAN+rVV10": -0.5, "optB88-vdW": -0.13, "RPBE": 0.95}}, "rise_of_the_top_from_the_clean_face_eV": {"rev-vdW-DF2": 0.34, "r²SCAN+rVV10": 0.42, "optB88-vdW": 0.25, "RPBE": 0.52, "range": "0.27 eV, 71% of their mean size (0.17 eV without RPBE)", "signs": "agree"}, "rates": {"about": "By transition-state theory, at kT/h over the highest in free energy of the top and the two sides, with no tunnelling, diffusion or count of equivalent paths. Where two fragments meet, a constant is per site, and is to be multiplied by both coverages. The adsorbate's atoms vibrate harmonically on a rigid slab, with imaginary modes and those under 50 cm⁻¹ raised to that, which understates the entropy of what is loosely bound. They leave out the layer's own vibrations and the entropy of its arrangements. The products apart have no energy here, so no rise to them is counted.", "°C": [200, 300, 400], "forward": {"rev-vdW-DF2_zero_point_change_to_the_top_eV": -0.14, "rev-vdW-DF2_prefactor_over_the_top_at_300_°C_per_s": "6.6e+11", "log10_rate_constant_per_s": {"rev-vdW-DF2": [4.2, 5.5, 6.5], "r²SCAN+rVV10": [5.1, 6.3, 7.1], "optB88-vdW": [3.2, 4.7, 5.8], "RPBE": [-1.6, 0.7, 2.4], "range": [6.7, 5.6, 4.7], "range_without_RPBE": [1.9, 1.6, 1.3]}}, "from_the_gas": {"about": "Of an ideal gas that is trapped at every collision, and then either leaves or takes this step, on 15 sites a nm². It assumes a free way to where the path begins, which may be a ready hole in the layer, so the real chance may be orders of magnitude lower.", "collisions_per_site_and_s_at_10_Pa": [10000.0, 9500.0, 8700.0], "log10_chance_per_collision_if_the_way_in_is_free": {"rev-vdW-DF2": [-5.3, -5.2, -5.0], "r²SCAN+rVV10": [-2.9, -3.2, -3.3], "optB88-vdW": [-5.1, -4.9, -4.8], "RPBE": [-19.4, -16.8, -14.9], "range": [16.5, 13.6, 11.6], "range_without_RPBE": [2.4, 2.0, 1.7]}}}, "in_rev-vdW-DF2": {"apart": {"CH3CH(CH3)OH*": "no bond to the slab", "H*": "H to 1 Ir"}, "along_the_path": {"before": {"eV_against_the_top_on_the_structures_mesh": -0.82, "parting_C1–H3_Å": 1.1, "bonded": "no bond to the slab"}, "top": {"eV_against_the_top_on_the_structures_mesh": 0.0, "parting_C1–H3_Å": 1.47, "bonded": "C to 1 Ir; H to 1 Ir"}, "after": {"eV_against_the_top_on_the_structures_mesh": -0.55, "parting_C1–H3_Å": 2.31, "bonded": "C to 1 Ir; H to 2 Ir"}}, "at_the_top": {"bonds_to_the_slab_Å": {"C1–Ir(s)": [2.29], "H3–Ir(s)": [1.65]}, "own_bonds_Å": {"C1–C5": 1.52, "C5–C7": 1.52, "C5–O11": 1.45}, "bader_charge_e": 0.01, "bader_charges_e": {"C1": -0.13, "C5": 0.47, "C7": 0.01, "O11": -1.03}, "work_function_eV": {"the_layer_alone": 3.85, "with_it": 3.63}, "wavenumbers_cm-1": "843i 83 90 108 147 169 229 333 354 394 413 575 616 750 799 906 983 997 1074 1142 1156 1226 1278 1333 1359 1386 1410 1426 1941 2837 2858 2910 2971 2994 3011 3335", "to_the_nearest_spectators_Å": ["H2–H(l) 2.27", "O11–H(l) 2.61", "H10–H(l) 2.72"], "structure_Å": "C1 0.00 0.00 2.22; H2 0.13 -1.09 2.17; H3 0.46 1.05 1.30; H4 0.84 0.37 2.83; C5 -1.31 0.38 2.90; H6 -1.31 -0.15 3.88; C7 -1.49 1.86 3.16; H8 -0.65 2.25 3.76; H9 -2.43 2.05 3.69; H10 -1.52 2.41 2.19; O11 -2.48 -0.10 2.20; H12 -2.36 -1.05 1.97; Ir(s) 0.07 0.21 -0.07; H(l) 0.67 -3.28 2.48; H(l) -4.60 1.42 2.33; H(l) -0.23 4.78 2.50"}}, "notes": ["CH3CH(CH3)OH* is bound differently on the clean face (O to 1 Ir), so the two faces' values are of unlike states.", "Some of the clean face's values are from a cell of another width."], "doubts": ["The barrier to getting through the layer from the gas has no estimate here, and may be what limits this step."], "run_times": ["a search for a fragment's layers with the learned potential PET-MAD (262 atoms): 4,219 s on 16 vCPUs (AMD EPYC).", "anneals by molecular dynamics, and relaxations with a learned potential, and not DFT (198 atoms): 129 s on one shared H100.", "relaxations with a learned potential, and not DFT (198 atoms): 2 s on one shared H100.", "rev-vdW-DF2 relaxation of a slab in our DFT code, 4 runs (198 atoms): 288 to 540 s each on 16 vCPUs (AMD EPYC).", "a run of our DFT code that needed more memory, 2 runs (198 atoms): 354 to 375 s each on 16 vCPUs (AMD EPYC).", "rev-vdW-DF2 single point on a slab in our DFT code, with a search for lower electronic states, 3 runs (198 to 210 atoms): 757 to 1,034 s each on 32 vCPUs (AMD EPYC, Intel Xeon).", "a search for a fragment's poses with the learned potential PET-MAD (162 atoms): 1,286 s on 16 vCPUs (Intel Xeon).", "a search for a step's saddles with the learned potential PET-MAD, 2 runs (162 to 210 atoms): 1,640 to 2,485 s each on 16 vCPUs (Intel Xeon).", "a search for a fragment's poses among spectators with the learned potential PET-MAD (210 atoms): 1,586 s on 16 vCPUs (Intel Xeon).", "rev-vdW-DF2 search for a saddle and its ends in our DFT code, with the learned potential PET-MAD choosing the steps (210 atoms): 6,278 s on 16 vCPUs (Intel Xeon).", "r²SCAN+rVV10 single point on a slab in our DFT code, with a search for lower electronic states (198 atoms): 1,107 s on 16 vCPUs (AMD EPYC).", "optB88-vdW single point on a slab in our DFT code, with a search for lower electronic states (198 atoms): 340 s on 16 vCPUs (AMD EPYC).", "RPBE single point on a slab in our DFT code, with a search for lower electronic states (198 atoms): 311 s on 16 vCPUs (AMD EPYC).", "rev-vdW-DF2 single point on a slab in our DFT code, with a search for lower electronic states (198 atoms): 130 s on 16 vCPUs (AMD EPYC).", "r²SCAN+rVV10 single point on a slab in our DFT code, with a search for lower electronic states (210 atoms): 392 s on 32 vCPUs (AMD EPYC).", "optB88-vdW single point on a slab in our DFT code, with a search for lower electronic states (210 atoms): 274 s on 32 vCPUs (Intel Xeon).", "RPBE single point on a slab in our DFT code, with a search for lower electronic states (210 atoms): 138 s on 32 vCPUs (Intel Xeon).", "rev-vdW-DF2 force constants of an adsorbate by finite differences in our DFT code, 2 runs (210 atoms): 2,906 to 3,427 s each on 16 vCPUs (Intel Xeon)."]}